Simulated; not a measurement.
{"formula": "HfGe2F8", "space_group": "C2/m", "property": "orbital make-up of the electronic states", "method": {"name": "r²SCAN+rVV10, with Löwdin's projections of the states", "program": "our DFT code", "known_error": "In our tests on 61 crystals, our DFT code and VASP agreed within 0.05 eV on a centre and 1 point on a share nine times in ten, but another choice of orbitals often changes a share by 10 to 60% of itself, and typically moves a centre by 0.1 eV, or by 0.3 for an early metal's d and 0.7 for a metal's p."}, "notes": ["Our DFT code projects the states on free atoms' orbitals, made orthogonal by Löwdin's method, and our own script averages over energy, so counts and shares are approximate.", "A shell's centre is the mean energy of the middle 80% of its filled states, over all its element's atoms, and its marks are the means around their 10% and 90% points. Its count includes its share of the bonds, so a formally empty shell has one too.", "What a shell has below the lowest energy that is counted, as in the 2s bands of N, O and F, is left out, so its count can be short.", "Energies are from the valence-band top, and states are counted down to −12 eV, or −17 for Ge 4s. A shell may have gaps between its marks, so its centre is a mean and needn't be a level. Weight in a distant band can pull a mark far out, and the centre too.", "The shares of the highest filled and the lowest empty state are means over any states that are degenerate with them. Those within 0.3 eV can differ, since a flatter band nearby can outweigh that state.", "The rest of the states lies in shells that aren't named, such as most elements' outer s, or in no orbital, as between the atoms. Most metals' empty p shells aren't projected on, so their neighbours' counts and shares take in part of that weight.", "These states are calculated without spin–orbit coupling, which would split Hf 5d.", "The remaining notes are on the crystal's structure and ground state.", "The gap of a halide in r²SCAN+rVV10 is typically 25 to 35% too narrow, by our tests."], "structure": {"cell": {"a": 9.212, "b": 7.24, "c": 5.093, "beta": 104.22}, "sites": [["Hf", "2a", 0, 0, 0], ["Ge", "4i", 0.3565, 0, 0.7154], ["F", "4i", 0.1309, 0, 0.7346], ["F", "4i", 0.3843, 0, 0.0846], ["F", "8j", 0.1279, 0.1963, 0.218]], "relaxed_in": "r²SCAN+rVV10", "starting_structure": "a calculated one from the Alexandria database"}, "values": {"filled_shells": {"Hf 5d": {"electrons_per_atom": 1.4, "centre_eV": -4.83, "lower_mark_eV": -5.9, "upper_mark_eV": -3.2}, "Ge 4s": {"electrons_per_atom": 1.7, "centre_eV": -3.52, "lower_mark_eV": -7.8, "upper_mark_eV": -0.1}, "Ge 4p": {"electrons_per_atom": 0.9, "centre_eV": -3.56, "lower_mark_eV": -5.7, "upper_mark_eV": -0.2}, "F 2p": {"electrons_per_atom": 5.6, "centre_eV": -3.83, "lower_mark_eV": -5.8, "upper_mark_eV": -2.5}}, "shares_within_0.3_eV_of_the_valence_band_top_percent": {"Ge 4s": 47, "F 2p": 34, "Ge 4p": 15, "Hf 5d": 1, "the rest": 2}, "shares_within_0.3_eV_of_the_conduction_band_bottom_percent": {"Ge 4p": 57, "Hf 5d": 27, "F 2p": 6, "Ge 4s": 2, "the rest": 8}, "shares_of_the_highest_filled_state_percent": {"Ge 4s": 46, "F 2p": 36, "Ge 4p": 16, "the rest": 2}, "shares_of_the_lowest_empty_state_percent": {"Ge 4p": 61, "Hf 5d": 25, "F 2p": 3, "Ge 4s": 2, "the rest": 8}}, "ground_state": {"method": "r²SCAN+rVV10", "program": "our DFT code", "energy_above_hull_meV_per_atom": 76, "magnetic_order": "none"}, "run_times": {"this_property": ["Our DFT code, r²SCAN+rVV10 single point with density of states (11 atoms, 5×5×5 k-mesh, 1,100-point k-mesh for the density of states): 21 s on 16 vCPUs (AMD EPYC)."]}}